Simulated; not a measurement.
{"material": "amorphous MgAl₂O₄", "defect": "H in place of O", "method": "These results are calculated by density functional theory, in the hybrid HSE06 unless a key names another functional. The film is modelled by 6 periodic cells, with no surface, which were chosen from 8 for a low energy and a wide gap. First the learned potential PET-MAD-S 1.6 quenched them from the melt at about 60 K/ps, with springs to keep hot anions from pairing. r²SCAN then aged each by keeping whichever of over 100 local disturbances lowered it, and r²SCAN+rVV10 relaxed it to zero stress. Plain r²SCAN then relaxed its atoms once more. Each site is a random O atom of a cell. The film only relaxes about the defect, and isn't melted or annealed with it, so an impurity that was there during growth may be bonded otherwise. Our plane-wave PAW DFT code relaxed each charge at fixed volume and spin, first in r²SCAN (500 eV) from distorted starts and from the neighbouring charges' structures, and then in HSE06 (450 eV) from the best of those, at the k-point (¼, ¼, ¼), with Γ too for the band edges. Spin–orbit coupling and zero-point motion are left out. Charged cells have Kumagai and Oba's correction, and vertical levels that of Gake et al., both in our own code, with the film's dielectric constants from perturbation theory in r²SCAN, at Γ in one to three of its cells.", "known_error": "In our tests, mostly on vacancies, H and main-group guests in oxides and nitrides, a site's thermodynamic level in HSE06 moved by 0.05 eV in VASP at the same structures (root mean square), by 0.2 in a cell four times as large, and by 0.2 with 60% more starts, which moved a mean of six sites by 0.1. Most hardly moved, and a few by 1 eV or more. Those starts moved HSE06's vertical levels by 0.4 eV, and formation energies in both HSE06 and r²SCAN by 0.2, apart from two sites in Si₃N₄. Where we compared them, HSE06's gaps of such cells lay from about 1.5 eV under measured ones (SiO₂ and AlN) to about 1 over (Nb₂O₅), so whether a level near an edge is in a real film's gap isn't settled.", "check_against_measurements": "In HSE06, eleven vertical levels in amorphous oxides were 0.9 eV from measured absorption, photoemission and detrapping energies (root mean square), which misses our bar of 0.6, though an absorption also has the attraction that these leave out. The error in a change was 1.2 eV, against 2.1 for predicting none. HSE06's thermodynamic levels in two silicate glasses failed against redox potentials in melts: under 80% of pairs were in order, and changes were worse than predicting none. A melt compensates each charge and these cells don't, and the errors follow the defect's charge, by about 1 eV for each unit.", "definitions": "A level is the Fermi level at which two relaxed charges are equal in energy, whatever barrier lies between them. A vertical level keeps the atoms of its first charge, and has no attraction between electron and hole. Each method's edges are its own highest filled and lowest empty levels of the same cell with nothing added. They can be tail states, and they and the film's own traps can lie on the miscoordinated atoms that a fast quench leaves. U is the level at which a charge gains an electron less that at which it loses one. It is given only at sites where every carrier is on or beside the defect, so its mean needn't be the difference of the mean levels. A carrier counts as spread if under about half of it lies in a sphere of 15 atoms' volume. So small a cell can't hold a shallow, hydrogen-like state. A state with no unpaired electron is spin-restricted. Each method has its own state of each charge, which is the lowest that it found, except that one with a spread carrier has to be 0.7 eV lower to count, and one with a carrier trapped elsewhere 0.5 eV. Charges that weren't tried can be lower, as the film itself can trap further carriers. A bond is any contact within 0.45 Å of the covalent radii's sum that no third atom bridges at over 80°. Formation energies have the Fermi level at the method's own valence edge, and exchange atoms with H₂ molecules and O₂ molecules. They leave out what the glass itself gained, where undoing the defect shows a gain. An atom's spin or share is that in its Voronoi cell.", "charges_tried": ["+1", "0", "−1"], "site": "5 of 6", "place_angstrom": [0.24, 10.21, 3.8], "bonds_of_the_O_that_was_there_in_r2scan": "Al at 1.73, Al at 1.75, Mg at 1.96 Å", "the_host_cells_atoms_by_number_of_bonds_in_r2scan": {"Al": {"4": 20, "5": 8, "6": 2}, "Mg": {"4": 2, "5": 10, "6": 3}, "O": {"2": 1, "3": 31, "4": 27, "5": 1}}, "structure_before_relaxing_made_from_the_r2scan_host": {"lattice_angstrom": [[10.273, 0.013, -0.194], [0.013, 10.474, -0.125], [-0.193, -0.126, 10.671]], "positions_angstrom": {"Al1": [0.0, 4.63, 5.77], "Al2": [-0.74, 8.29, 9.81], "Al3": [2.14, 2.19, 1.51], "Al4": [6.26, 0.18, 3.02], "Al5": [10.37, 5.87, 7.88], "Al6": [6.32, 7.61, 3.11], "Al7": [8.72, 0.2, 7.76], "Al8": [4.37, 4.16, 2.86], "Al9": [6.76, 8.3, 8.39], "Al10": [1.55, 3.83, 8.98], "Al11": [5.76, 2.62, 5.35], "Al12": [2.84, 1.79, 7.32], "Al13": [0.47, 4.34, 3.22], "Al14": [10.03, 9.59, 5.13], "Al15": [5.67, 7.75, 0.19], "Al16": [7.42, 4.69, 3.81], "Al17": [0.39, 2.0, 6.72], "Al18": [4.22, 7.07, 7.0], "Al19": [1.99, 5.23, 0.73], "Al20": [8.89, 7.08, 4.88], "Al21": [1.87, 9.85, 3.3], "Al22": [3.37, 7.09, 2.07], "Al23": [8.21, 9.26, 1.19], "Al24": [4.04, 2.25, 9.88], "Al25": [7.39, 5.6, 9.56], "Al26": [3.21, 9.49, 5.88], "Al27": [6.65, 3.67, 0.79], "Al28": [2.37, 7.4, 9.91], "Al29": [8.36, 1.2, 10.35], "Al30": [5.61, 0.79, 7.33], "Mg31": [6.28, 5.41, 6.61], "Mg32": [3.41, 10.07, 0.82], "Mg33": [1.05, 0.64, 9.88], "Mg34": [7.96, 3.09, 7.39], "Mg35": [3.9, 9.6, 8.66], "Mg36": [5.98, 0.21, 10.63], "Mg37": [9.9, 3.89, 0.16], "Mg38": [1.71, 7.2, 4.77], "Mg39": [6.58, 9.02, 5.76], "Mg40": [1.33, 8.95, 7.93], "Mg41": [2.93, 4.34, 5.94], "Mg42": [3.59, 1.8, 4.21], "Mg43": [4.37, 4.91, 9.1], "Mg44": [9.98, 1.05, 2.37], "Mg45": [0.39, 7.25, 2.09], "O46": [5.7, 1.5, 4.0], "O47": [10.15, 7.26, 3.76], "O48": [1.33, 4.84, 7.26], "O49": [9.46, 6.09, 6.3], "O50": [1.82, 7.02, 0.8], "O51": [4.99, 0.96, 9.04], "O52": [2.54, 5.44, 9.72], "O53": [7.84, 9.97, 10.31], "O54": [6.24, 9.16, 3.88], "O55": [4.87, 9.74, 6.64], "O56": [8.09, 7.31, 9.12], "O57": [8.47, 1.66, 8.68], "O58": [9.7, 8.46, 0.71], "O59": [0.56, 7.33, 8.94], "O60": [0.38, 5.21, 1.72], "O61": [7.21, 9.8, 7.57], "O62": [4.3, 3.75, 4.61], "O63": [-0.16, 4.63, 9.3], "O64": [9.19, 4.47, 3.9], "O65": [2.23, 8.13, 3.03], "O66": [3.18, 5.26, 2.06], "O67": [3.04, 1.4, 0.02], "O68": [9.75, 0.51, 6.35], "O69": [9.53, 3.25, 6.27], "O70": [-0.35, 9.75, 8.82], "O71": [7.2, 2.04, 0.5], "O72": [3.58, 2.65, 2.39], "O73": [1.2, 8.77, 5.97], "O74": [5.58, 8.85, 9.58], "O75": [4.86, 6.79, 2.92], "O76": [3.26, 3.12, 8.54], "O77": [2.59, 0.02, 7.49], "O78": [5.27, 10.39, 1.46], "O79": [1.7, 3.54, 0.2], "O80": [7.38, 6.5, 4.08], "O81": [0.81, 2.7, 2.74], "O82": [6.86, 1.73, 6.55], "O83": [6.26, 4.2, 2.49], "O84": [1.39, 5.01, 4.65], "O85": [1.92, 0.38, 2.01], "O86": [6.06, 7.38, 7.02], "O87": [3.47, 7.71, 5.59], "O88": [10.11, 1.62, 0.37], "O89": [4.01, 7.94, 0.6], "O90": [4.95, 3.56, 10.54], "O91": [1.08, 2.06, 8.36], "O92": [7.18, 4.68, 8.12], "O93": [6.96, 7.98, 1.43], "O94": [2.16, 9.3, 9.86], "O95": [4.42, 1.91, 6.47], "O96": [6.82, 4.07, 5.32], "O97": [4.34, 5.33, 7.08], "O98": [3.04, -0.04, 4.55], "O99": [5.75, 6.18, 9.93], "O100": [3.27, 7.72, 8.31], "O101": [1.92, 2.39, 5.91], "O102": [8.03, 0.1, 2.45], "O103": [8.56, 8.67, 5.49], "O104": [8.01, 4.65, 0.22], "H105": [0.24, 10.21, 3.8]}}, "gap_in_hse06_ev": 5.15, "gap_in_r2scan_ev": 4.05, "levels": [{"charges": "+1/0", "above_valence_edge_in_hse06_ev": 4.54, "below_conduction_edge_in_hse06_ev": 0.6, "above_valence_edge_in_r2scan_ev": 3.66, "notes_on_hse06": ["Here a carrier lies mainly on the film's atoms beyond the defect's first neighbours at charge 0, in a trap that the film has anyway or that the defect made."]}, {"charges": "0/−1", "above_valence_edge_in_hse06_ev": 4.36, "below_conduction_edge_in_hse06_ev": 0.79, "above_valence_edge_in_r2scan_ev": 3.53, "notes_on_hse06": ["Here a carrier lies mainly on the film's atoms beyond the defect's first neighbours at charge 0 and −1, in a trap that the film has anyway or that the defect made."]}, {"charges": "+1/−1", "above_valence_edge_in_hse06_ev": 4.45, "below_conduction_edge_in_hse06_ev": 0.69, "above_valence_edge_in_r2scan_ev": 3.59, "notes_on_hse06": ["Here a carrier lies mainly on the film's atoms beyond the defect's first neighbours at charge −1, in a trap that the film has anyway or that the defect made."]}], "states_in_hse06": [{"charge": "+1", "unpaired_electrons": 0, "lowest_of_the_charges_tried_at_fermi_levels": "below 4.45 eV", "formation_energy_in_hse06_ev": 2.16, "formation_energy_in_r2scan_ev": 3.2, "correction_included_in_hse06_ev": 0.19, "bonds_of_the_added_H": "Al at 1.73, Al at 1.74 Å", "unpaired_electrons_tried_in_either_method": [0], "starts": {"HSE06": 1, "r²SCAN": 8}, "largest_force_ev_per_angstrom": 0.026, "relaxed_positions_of_atoms_that_moved_over_0.15_angstrom": {"Al14": [10.03, 9.37, 5.09], "Mg44": [9.95, 1.06, 2.2], "O47": [10.11, 7.61, 3.84], "O68": [9.78, 0.43, 6.2]}}, {"charge": "0", "unpaired_electrons": 1, "carriers": "some trapped elsewhere in the film", "formation_energy_in_hse06_ev": 6.7, "formation_energy_in_r2scan_ev": 6.85, "bonds_of_the_added_H": "Al at 1.70, Al at 1.71 Å", "atoms_with_most_spin": [{"atom": "Mg44", "spin": 0.27, "from_the_added_atom_angstrom": 3.0, "bonds": "O at 1.99, O at 2.00, O at 2.14 Å"}, {"atom": "Al16", "spin": 0.27, "from_the_added_atom_angstrom": 5.8, "bonds": "O at 1.77, O at 1.87, O at 1.88, O at 1.89 Å"}], "other_minima": [{"uncorrected_energy_over_this_in_hse06_ev": 0.12, "unpaired_electrons": 1}, {"uncorrected_energy_over_this_in_hse06_ev": 0.65, "unpaired_electrons": 1}, {"uncorrected_energy_over_this_in_hse06_ev": 0.66, "unpaired_electrons": 1, "carriers": "on or beside the defect"}], "unpaired_electrons_tried_in_either_method": [1], "starts": {"HSE06": 4, "r²SCAN": 16}, "largest_force_ev_per_angstrom": 0.015, "relaxed_positions_of_atoms_that_moved_over_0.15_angstrom": {"Al1": [0.1, 4.65, 5.89], "Al3": [1.94, 2.16, 1.55], "Al6": [6.47, 7.66, 2.99], "Al7": [8.71, 0.15, 7.61], "Al14": [10.04, 9.26, 5.04], "Al15": [5.63, 7.74, 0.39], "Al20": [8.89, 6.84, 4.81], "Al22": [3.36, 7.19, 1.9], "Al23": [8.34, 9.39, 1.18], "Al29": [8.4, 1.26, 10.19], "Mg44": [9.19, 1.77, 2.27], "O47": [10.17, 7.58, 3.82], "O57": [8.51, 1.64, 8.51], "O58": [9.81, 8.57, 0.69], "O64": [9.26, 4.91, 4.1], "O68": [9.78, 0.37, 6.17], "O72": [3.34, 2.67, 2.49], "O75": [5.1, 7.08, 2.19], "O81": [0.6, 2.75, 2.81], "O83": [6.11, 4.21, 2.47], "O89": [3.89, 8.09, 0.4], "O93": [7.18, 8.09, 1.39], "O103": [8.53, 8.48, 5.49]}}, {"charge": "−1", "unpaired_electrons": 0, "carriers": "some trapped elsewhere in the film", "lowest_of_the_charges_tried_at_fermi_levels": "above 4.45 eV", "formation_energy_in_hse06_ev": 11.06, "formation_energy_in_r2scan_ev": 10.38, "correction_included_in_hse06_ev": 0.27, "bonds_of_the_added_H": "Al at 1.70, Al at 1.71 Å", "shortest_new_or_shortened_unbridged_contacts_between_the_films_cations": ["Al16–Mg44 at 2.89 Å"], "trapped_pairs": [{"what": "a pair of electrons", "mainly_on": [{"atom": "Al16", "share": 0.36, "from_the_added_atom_angstrom": 5.2, "bonds": "O at 1.80, O at 1.93, O at 1.95, Mg at 2.89 Å"}, {"atom": "Mg44", "share": 0.22, "from_the_added_atom_angstrom": 3.0, "bonds": "O at 2.04, O at 2.04, O at 2.23, Al at 2.89 Å"}]}], "unpaired_electrons_tried_in_either_method": [0, 2], "starts": {"HSE06": 1, "r²SCAN": 31}, "largest_force_ev_per_angstrom": 0.023, "relaxed_positions_of_atoms_that_moved_over_0.15_angstrom": {"Al1": [0.08, 4.71, 5.88], "Al3": [1.97, 2.17, 1.55], "Al7": [8.69, 0.14, 7.55], "Al14": [10.06, 9.29, 5.04], "Al15": [5.64, 7.71, 0.44], "Al16": [7.66, 3.95, 3.62], "Al20": [8.83, 6.9, 4.88], "Al22": [3.35, 7.17, 1.92], "Al23": [8.33, 9.36, 1.21], "Al29": [8.4, 1.23, 10.16], "Mg31": [6.33, 5.45, 6.37], "Mg34": [7.93, 3.1, 7.21], "Mg39": [6.58, 8.82, 5.75], "Mg44": [9.15, 1.83, 2.34], "O47": [10.1, 7.63, 3.85], "O57": [8.52, 1.63, 8.48], "O64": [9.21, 5.0, 4.11], "O68": [9.81, 0.42, 6.16], "O72": [3.39, 2.65, 2.45], "O75": [5.08, 7.09, 2.24], "O80": [7.13, 6.68, 4.39], "O81": [0.68, 2.75, 2.81], "O83": [6.13, 4.14, 2.44], "O88": [10.07, 1.76, 0.31], "O89": [3.89, 8.07, 0.42], "O93": [7.18, 8.06, 1.47], "O96": [6.89, 3.91, 5.25], "O103": [8.58, 8.57, 5.63]}}]}